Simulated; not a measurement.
{"formula": "NaLiMn(CO3)(PO4)", "space_group": "P2_1", "property": "electric field gradients and quadrupole couplings", "method": {"name": "r²SCAN+U (U = 1.7 eV on Mn)", "program": "dft", "known_error": "In our tests on 74 crystals, none a known magnet or with a U, 83 quadrupole couplings lay typically 10% from the measured ones, but small ones can be far off, and in four salts with nearly degenerate d orbitals Fe's Mössbauer splittings were mostly 1.6 to 3 times too large."}, "notes": ["The gradients are for atoms at rest. Vzz is the tensor's principal value of largest size. A coupling is the size of eQVzz/h, for the isotope's tabulated quadrupole moment Q (Stone, IAEA, INDC(NDS)-0833, 2021). A site's number counts its element's sites in the structure's order.", "The gradients are those of the magnetic state, whose order, uneven filling of the orbitals or slight distortion can give a site a gradient or an asymmetry that the structure's symmetry forbids. Where it makes a site's atoms differ, the largest is given. An NQR line leaves out the hyperfine field of that order, which would split it.", "The remaining notes are on the crystal's structure and ground state.", "In our tests on oxides, the gap in r²SCAN with a U missed measured ones by 0.5 eV on average, and was about as often too wide as too narrow.", "r²SCAN+U can choose the wrong magnetic order, or give one to a crystal that really has none."], "caution": "Some of these results are doubtful; see the notes after them.", "structure": {"cell": {"a": 5.213, "b": 6.27, "c": 8.771, "beta": 90.55}, "sites": [["Na", "2a", 0.2184, 0, 0.2635], ["Li", "2a", 0.2329, 0.4664, 0.3136], ["Mn", "2a", 0.2268, 0.7997, 0.8544], ["C", "2a", 0.2842, 0.7603, 0.5665], ["P", "2a", 0.302, 0.2978, 0.9359], ["O", "2a", 0.0752, 0.7894, 0.6486], ["O", "2a", 0.1845, 0.2986, 0.0946], ["O", "2a", 0.2148, 0.4915, 0.8413], ["O", "2a", 0.2215, 0.1037, 0.8403], ["O", "2a", 0.2662, 0.7253, 0.4266], ["O", "2a", 0.3993, 0.8028, 0.0481], ["O", "2a", 0.4934, 0.7684, 0.6438]], "relaxed_in": "r²SCAN+U (U = 1.7 eV on Mn)", "starting_structure": "a calculated one from the Materials Project"}, "values": {"sites": {"Na": {"Vzz_1e21_V_per_m2": -1.0, "asymmetry": 0.53, "Vzz_axis": "towards a neighbouring O", "isotope": "23Na", "quadrupole_coupling_size_MHz": 2.51, "highest_NQR_line_MHz": 1.31}, "Li": {"Vzz_1e21_V_per_m2": 0.119, "asymmetry": 0.74, "isotope": "7Li", "quadrupole_coupling_size_MHz": 0.115, "highest_NQR_line_MHz": 0.062}, "Mn": {"Vzz_1e21_V_per_m2": 2.39, "asymmetry": 0.06, "isotope": "55Mn", "quadrupole_coupling_size_MHz": 19.1, "highest_NQR_line_MHz": 5.72}, "C": {"Vzz_1e21_V_per_m2": 3.01, "asymmetry": 0.45}, "P": {"Vzz_1e21_V_per_m2": 1.4, "asymmetry": 0.58}, "O1": {"Vzz_1e21_V_per_m2": 11.1, "asymmetry": 0.23, "isotope": "17O", "quadrupole_coupling_size_MHz": 6.85, "highest_NQR_line_MHz": 2.03}, "O2": {"Vzz_1e21_V_per_m2": 8.35, "asymmetry": 0.34, "isotope": "17O", "quadrupole_coupling_size_MHz": 5.17, "highest_NQR_line_MHz": 1.52}, "O3": {"Vzz_1e21_V_per_m2": 9.86, "asymmetry": 0.27, "isotope": "17O", "quadrupole_coupling_size_MHz": 6.1, "highest_NQR_line_MHz": 1.8}, "O4": {"Vzz_1e21_V_per_m2": 10.2, "asymmetry": 0.23, "isotope": "17O", "quadrupole_coupling_size_MHz": 6.3, "highest_NQR_line_MHz": 1.87}, "O5": {"Vzz_1e21_V_per_m2": -12.8, "asymmetry": 0.82, "isotope": "17O", "quadrupole_coupling_size_MHz": 7.95, "highest_NQR_line_MHz": 2.17}, "O6": {"Vzz_1e21_V_per_m2": 9.35, "asymmetry": 0.68, "isotope": "17O", "quadrupole_coupling_size_MHz": 5.79, "highest_NQR_line_MHz": 1.62}, "O7": {"Vzz_1e21_V_per_m2": 11.6, "asymmetry": 0.73, "isotope": "17O", "quadrupole_coupling_size_MHz": 7.17, "highest_NQR_line_MHz": 1.98}}}, "ground_state": {"method": "r²SCAN+U", "program": "dft", "energy_above_hull_meV_per_atom": 12, "magnetic_order": "ferromagnetic", "kind_of_order_is_decided_in_this_method": false}, "notes_on_the_results": {"notes": ["Where the asymmetry is near 1, Vzz's sign and axis say little.", "The remaining notes are on the crystal's structure and ground state.", "The magnetic order is undecided, since the lowest states are too close to rank with confidence.", "The electrons with a U may settle in several states, and this is the lowest that a search found in this cell."]}, "run_times": {"this_property": ["r²SCAN+U single point with electric field gradients (24 atoms, 144 k-points, spin-polarised): 80 s on 16 vCPUs (Intel Xeon)."]}}